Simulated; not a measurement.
{"material": "amorphous Si₇₉Al₂₁ oxynitride with 21% N", "nominal_atomic_percent": {"Al": 7.74, "N": 13.26, "O": 49.9, "Si": 29.1}, "how_its_cells_were_made": "The learned potential PET-MAD-S 1.6 cooled 6 melts of about 100 atoms (starting temperature 3900 to 4400 K) at 86 to 96 K/ps, with its pressure corrected to DFT's, to 45% of their starting temperature, and then to 300 K in a few ps. VASP, in r²SCAN+rVV10 without spin, then relaxed each glass's atoms and volume at 0 K. Springs kept the hot anions from pairing. So fast a quench leaves more disorder than a real glass has, and the composition may really crystallise or unmix.", "cell": "Number 5 of 6. One cell's values scatter about the glass's.", "atoms_in_the_cell": {"Al": 7, "N": 13, "O": 49, "Si": 29}, "structure": {"method": "A learned potential's quench, last relaxed in r²SCAN+rVV10 by our DFT code.", "cubic_cell_side_angstrom": 10.752, "positions_angstrom": {"Al": [[8.25, 5.62, 5.65], [7.06, 0.2, 0.57], [6.43, 6.42, 7.52], [8.7, 7.47, 1.22], [2.24, 5.16, 7.98], [9.1, 9.67, 2.95], [2.38, 0.73, 5.37]], "N": [[3.06, 4.77, 9.75], [5.41, 3.2, 6.58], [3.64, 7.85, 10.52], [9.91, 6.37, 5.54], [9.92, 0.19, 4.02], [6.24, 9.81, 10.17], [4.01, 0.72, 6.19], [5.88, 7.3, 9.01], [4.19, 9.32, 8.07], [7.26, 2.05, 3.85], [6.82, 7.7, 1.16], [4.27, 8.92, 2.17], [1.79, 9.95, 1.17]], "O": [[10.75, 0.85, 0.18], [0.82, 1.51, 2.53], [5.42, 10.74, 3.81], [3.53, 2.62, 8.32], [2.9, 6.82, 8.54], [7.52, 4.95, 7.25], [9.54, 7.53, 8.0], [1.11, 7.72, 6.83], [6.05, 9.42, 6.23], [3.9, 9.02, 5.07], [1.63, 6.36, 0.67], [1.81, 10.12, 6.19], [8.52, 0.9, 6.32], [4.97, 3.58, 2.25], [9.66, 3.4, 10.44], [1.16, 1.87, 5.06], [4.68, 2.61, 10.59], [10.08, 9.59, 6.42], [4.48, 4.74, 4.48], [9.9, 1.56, 8.61], [9.81, 2.97, 4.01], [2.9, 4.49, 6.55], [5.74, 4.17, 8.97], [4.99, 5.95, 6.73], [3.8, 10.51, 10.45], [7.81, 4.67, 4.34], [4.84, 6.23, 2.32], [2.75, 0.01, 3.61], [8.1, 9.41, 4.73], [8.22, 1.2, 10.6], [6.15, 7.97, 3.82], [7.28, 7.15, 6.05], [8.38, 8.16, 10.1], [9.81, 9.3, 1.32], [10.74, 9.25, 9.69], [0.33, 4.2, 1.58], [2.69, 4.78, 2.52], [8.48, 10.16, 8.42], [5.38, 0.94, 8.4], [8.44, 3.74, 1.97], [9.17, 7.73, 3.06], [5.88, 1.2, 1.56], [0.55, 8.45, 4.41], [9.31, 5.93, 0.74], [7.58, 10.44, 2.25], [0.61, 6.26, 3.12], [7.55, 2.32, 8.11], [0.53, 5.45, 7.89], [3.27, 1.58, 1.73]], "Si": [[0.23, 10.01, 0.38], [1.31, 5.39, 1.97], [2.07, 0.6, 2.17], [4.25, 4.86, 2.92], [4.46, 9.82, 6.43], [4.65, 2.29, 1.37], [9.56, 4.36, 1.0], [6.69, 8.18, 10.27], [3.35, 9.26, 0.7], [9.34, 8.85, 8.92], [4.13, 9.78, 3.64], [4.21, 7.82, 8.85], [6.83, 8.47, 5.19], [4.43, 4.59, 6.07], [4.55, 1.86, 7.29], [9.17, 10.5, 5.43], [2.79, 6.35, 10.29], [4.92, 10.4, 9.26], [6.65, 3.59, 7.71], [6.61, 0.83, 3.09], [0.01, 1.68, 3.94], [10.64, 6.68, 7.08], [4.23, 3.61, 9.43], [0.77, 9.0, 5.93], [8.55, 1.01, 7.92], [9.65, 1.81, 10.21], [5.56, 7.68, 2.3], [10.4, 7.12, 4.07], [8.26, 3.31, 3.56]]}}, "density": {"method": "The volume that VASP's r²SCAN+rVV10 gave after the learned potential's quench.", "known_error": "It was 4% from the measured density (root mean square) in 45 oxide glasses and dense films.", "g_per_cm3": 2.63}, "thermal_conductivity": {"method": "Calculated by the harmonic theory of Allen and Feldman, in r²SCAN+rVV10 without spin, by our plane-wave PAW DFT code. That relaxed the cell's atoms again at its volume, to 0.003 eV/Å, and found its force constants by perturbation theory, at 500 eV and Γ. They were interpolated to 4×4×4 wavevectors, with the long-ranged forces of the Born charges. A mode's diffusivity sums its couplings to the others by the heat flux, and we gave that sum's delta function a Gaussian's standard deviation of 1.6 meV, which is four spacings of the lower half of the modes. The modes have Bose–Einstein statistics, and the structure is frozen at every temperature. Anharmonicity, the long free paths of sound waves, any electrons' heat and a film's interfaces are left out.", "known_error": "It usually reads low, and it failed its check on films. For about 55 bulk oxide glasses at room temperature, it gave a median 0.8 of the measured value, and 0.65 to 1.1 for eight in ten. About a quarter of those were measured as diffusivities, which we multiplied by our own heat capacities. For 19 oxide and nitride films the median was 0.8 too, but that range was 0.5 to 1.6, and it predicted the changes between one laboratory's films no better than assuming none. In–Zn and In–Ga–Zn oxides read 0.45 to 0.75, and no oxide of Hf or Zr could be checked. Other temperatures are nearly unchecked, and the cold values can be much lower still, as Si₃N₄'s was at 100 K.", "at_300_k_w_per_m_k": 1.07, "along_x_y_and_z_at_300_k_w_per_m_k": [0.979, 1.07, 1.16], "by_temperature_w_per_m_k": {"100 K": 0.456, "150 K": 0.683, "200 K": 0.85, "250 K": 0.974, "300 K": 1.07, "400 K": 1.2, "500 K": 1.28, "600 K": 1.33}}, "dielectric_response": {"method": "Perturbation theory in r²SCAN+rVV10 by our DFT code, on a shifted 2×2×2 mesh, with the ions' part from the harmonic modes at Γ. One soft mode can dominate that part in a cell.", "known_error": "These weren't themselves checked against measurements. In 356 oxide cells both constants were a median 2% above those of a method in VASP, whose static constant erred by about 25% against measured oxides. That one was 1.6 to 1.8 times too high for five of nine films with much La or Zr, and only 0.4 to 0.6 of the four highest measured constants, those of Nb₂O₅, SrTa₂O₆, LaLuO₃ and a bismuth borate.", "electronic_dielectric_constant": 2.66, "static_dielectric_constant": 5.48, "mean_born_charges_e": {"Al": 2.72, "N": -2.05, "O": -1.76, "Si": 3.23}}, "run_times": ["r²SCAN+rVV10 relaxation, perturbation theory with a field and Allen–Feldman sums in our DFT code (98 atoms): 421 s on 16 vCPUs (AMD EPYC)."]}